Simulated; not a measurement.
{"material": "amorphous Al₀.₅Si₀.₅O₀.₃₉N₀.₉₁ on Si", "family": "amorphous insulators on silicon, germanium and other cubic channels", "design": {"channel": "Si", "host": "Si", "guest": "Al", "share": 0.5, "nitrogen": 0.7}, "what": "one cell of amorphous Al₀.₅Si₀.₅O₀.₃₉N₀.₉₁", "formula": "Al29N53O22Si29", "method": "Quenched from the melt with the learned potential PET-MAD, which also gave the vibrations, and relaxed with its cell in r²SCAN (our DFT code). The gap with vibrations is from one snapshot, so its difference from the gap at rest is noisy. A gap is at Γ. It passes over one filled level for every 20 anions, and up to as many empty ones that are spread over fewer than ten atoms. The optical permittivity is from r²SCAN in VASP.", "check_against_measurements": {"summary": "This method failed its check, against internal photoemission from one group on 12 channels and photoemission from seven groups on silicon. Between channels, a change in the insulator's conduction edge over the channel's valence edge was 0.68 eV off (root mean square), where 0.5 was allowed and predicting no change gives 0.70. A change of insulator was 0.69 eV off for electrons, against 0.64, and 0.87 for holes, against 0.92. Without silica, both were about twice as far off as predicting no change. Against internal photoemission, the conduction edges of insulators other than silica lay 0.5 eV too low on silicon, on average, and 0.5 eV too high on germanium. Barriers for holes were 0.7 eV too high on average, and Al₂O₃'s and HfO₂'s on silicon 0.9 to 2.3 eV too high. Nine of the alloy channels weren't compared, SiGe among them. The channel's gap, which the barrier for electrons subtracts, is unchecked, as are the density, the permittivity and the bonds.", "properties": {}}, "caveats": ["By our own rule, a cell is partly crystallised if its cations' strongest Bragg peak is over half a perfect crystal's. Glassy ones have 0.15 to 0.4 of it, and some lie between.", "The hybrid's gaps of these glasses can miss those of real films by about 2 eV either way. Silica's is 9.9 eV against a measured 8.9 (Afanas'ev and Stesmans, 2000)."], "quench_ps": 13.8, "partly_crystallised": false, "density_g_cm3": 2.745, "optical_permittivity_zz": 3.435, "gap_ev": {"r2scan": 3.464, "hse06": 4.337, "dielectric_dependent_pbe0": 5.436, "dielectric_dependent_pbe0_with_vibrations": 5.225}, "cations": {"Al": {"anions_around": 4.172, "median_bond_angstrom": 1.868}, "Si": {"anions_around": 3.931, "median_bond_angstrom": 1.712}}, "largest_force_left_ev_angstrom": 0.014, "structure_from_learned_potential": {"lattice_angstrom": [[11.79, 0.0, 0.0], [0.0, 11.79, 0.0], [0.0, 0.0, 11.79]], "sites_fractional": [["O", 0.5948, 0.9891, 0.7426], ["Al", 0.8973, 0.197, 0.3076], ["Al", 0.4155, 0.9149, 0.2157], ["Si", 0.1062, 0.3045, 0.2223], ["O", 0.2131, 0.4741, 0.7555], ["N", 0.8691, 0.2597, 0.9579], ["N", 0.7949, 0.9117, 0.5532], ["O", 0.35, 0.0067, 0.3329], ["Al", 0.2159, 0.3035, 0.4331], ["N", 0.3902, 0.1686, 0.5382], ["Al", 0.7975, 0.8118, 0.4425], ["N", 0.3817, 0.0666, 0.1268], ["N", 0.9483, 0.4834, 0.491], ["Si", 0.1816, 0.8513, 0.1569], ["N", 0.0609, 0.0976, 0.8551], ["N", 0.952, 0.987, 0.0447], ["O", 0.0381, 0.3684, 0.6907], ["Si", 0.841, 0.5785, 0.4811], ["Al", 0.386, 0.6894, 0.2732], ["N", 0.0407, 0.8806, 0.8001], ["N", 0.6523, 0.7277, 0.4488], ["O", 0.1938, 0.3967, 0.5477], ["Si", 0.5954, 0.9492, 0.0712], ["O", 0.6573, 0.376, 0.2197], ["N", 0.7336, 0.1172, 0.6103], ["Al", 0.9466, 0.5259, 0.9388], ["N", 0.7893, 0.6218, 0.6116], ["N", 0.5908, 0.7788, 0.8859], ["Al", 0.6523, 0.0861, 0.8508], ["Si", 0.7119, 0.7023, 0.8686], ["Al", 0.4059, 0.4594, 0.2994], ["Si", 0.5459, 0.8555, 0.7715], ["N", 0.8261, 0.7903, 0.858], ["Si", 0.9363, 0.3457, 0.0587], ["Si", 0.0453, 0.4828, 0.39], ["N", 0.6709, 0.2385, 0.809], ["Al", 0.4111, 0.7147, 0.88], ["Al", 0.4486, 0.0831, 0.4188], ["O", 0.8822, 0.2497, 0.7046], ["Al", 0.377, 0.5232, 0.0786], ["O", 0.0636, 0.8364, 0.2412], ["N", 0.304, 0.5589, 0.2205], ["Al", 0.6802, 0.0369, 0.3198], ["Al", 0.8246, 0.9086, 0.9736], ["Si", 0.1796, 0.3659, 0.6783], ["N", 0.4054, 0.8445, 0.7927], ["N", 0.723, 0.5193, 0.4127], ["Si", 0.4404, 0.3065, 0.5176], ["N", 0.1549, 0.4067, 0.1353], ["Al", 0.6324, 0.2712, 0.3349], ["O", 0.7923, 0.035, 0.8934], ["N", 0.6752, 0.6574, 0.2077], ["N", 0.7128, 0.8617, 0.0739], ["Si", 0.7713, 0.5126, 0.7174], ["N", 0.6706, 0.5846, 0.7938], ["Al", 0.9549, 0.3319, 0.8178], ["Si", 0.464, 0.5016, 0.6673], ["Al", 0.9839, 0.7122, 0.2752], ["Si", 0.1642, 0.5429, 0.1881], ["Si", 0.5015, 0.1329, 0.1822], ["N", 0.4335, 0.5589, 0.7955], ["Si", 0.0343, 0.1217, 0.4638], ["N", 0.3006, 0.804, 0.2112], ["N", 0.7479, 0.3907, 0.6219], ["N", 0.4755, 0.6225, 0.0093], ["N", 0.4895, 0.5834, 0.3363], ["O", 0.3574, 0.3583, 0.4022], ["O", 0.4527, 0.4134, 0.1558], ["O", 0.4852, 0.8126, 0.3136], ["N", 0.8753, 0.4765, 0.0729], ["Al", 0.4058, 0.0564, 0.9761], ["Si", 0.6285, 0.6134, 0.3433], ["N", 0.5009, 0.1879, 0.3119], ["N", 0.9899, 0.071, 0.3325], ["Si", 0.1964, 0.1626, 0.8513], ["N", 0.4134, 0.3801, 0.6355], ["Al", 0.0713, 0.0049, 0.7079], ["O", 0.7146, 0.6454, 0.9988], ["O", 0.2058, 0.2129, 0.246], ["N", 0.6351, 0.4257, 0.9993], ["N", 0.5852, 0.0158, 0.1975], ["N", 0.2911, 0.0552, 0.8785], ["N", 0.5695, 0.553, 0.5865], ["N", 0.5761, 0.9805, 0.4502], ["N", 0.9869, 0.0522, 0.5846], ["O", 0.9444, 0.2399, 0.4637], ["Si", 0.2556, 0.1373, 0.6008], ["N", 0.2205, 0.231, 0.72], ["Si", 0.8473, 0.0377, 0.5798], ["N", 0.9724, 0.2676, 0.1785], ["Al", 0.5602, 0.5341, 0.9029], ["Al", 0.7349, 0.5332, 0.1007], ["Si", 0.1472, 0.6999, 0.9657], ["N", 0.2209, 0.0071, 0.6543], ["N", 0.5753, 0.3358, 0.4669], ["N", 0.7282, 0.8747, 0.3126], ["Al", 0.2676, 0.0839, 0.2301], ["N", 0.0205, 0.6586, 0.8971], ["N", 0.6005, 0.8034, 0.6491], ["O", 0.8802, 0.7472, 0.1789], ["O", 0.1635, 0.9948, 0.1689], ["N", 0.8511, 0.4548, 0.8245], ["Si", 0.9632, 0.7698, 0.8327], ["Al", 0.6477, 0.9631, 0.5976], ["Al", 0.9177, 0.1119, 0.9424], ["N", 0.1691, 0.1649, 0.4859], ["Si", 0.2937, 0.5332, 0.8474], ["N", 0.0695, 0.5852, 0.2955], ["Al", 0.5838, 0.7297, 0.0465], ["Al", 0.3066, 0.9524, 0.7657], ["Al", 0.0131, 0.9879, 0.2029], ["N", 0.1519, 0.8362, 0.0159], ["N", 0.105, 0.3663, 0.3502], ["N", 0.2604, 0.6673, 0.8868], ["Si", 0.6449, 0.681, 0.5951], ["Al", 0.0791, 0.9531, 0.9413], ["O", 0.8923, 0.6969, 0.409], ["N", 0.7499, 0.1717, 0.3243], ["Al", 0.9306, 0.3425, 0.5788], ["N", 0.0416, 0.3933, 0.9443], ["Si", 0.7514, 0.7864, 0.1943], ["Si", 0.1785, 0.3765, 0.9947], ["Si", 0.5736, 0.357, 0.1121], ["N", 0.5573, 0.0297, 0.9601], ["Al", 0.7404, 0.3404, 0.9085], ["Si", 0.5932, 0.85, 0.3885], ["O", 0.2073, 0.2443, 0.9643], ["O", 0.4952, 0.8488, 0.0914], ["Si", 0.6494, 0.4442, 0.5191], ["Si", 0.7424, 0.2422, 0.6854], ["O", 0.1298, 0.6282, 0.0858], ["O", 0.5478, 0.2253, 0.0866], ["N", 0.2959, 0.4533, 0.9658]]}, "structure_after_r2scan": {"lattice_angstrom": [[12.006, 0.036, 0.094], [0.036, 11.693, 0.195], [0.094, 0.195, 11.602]], "sites_fractional": [["O", 0.5988, 0.99, 0.7408], ["Al", 0.8952, 0.193, 0.3107], ["Al", 0.4187, 0.915, 0.2188], ["Si", 0.0979, 0.3076, 0.2243], ["O", 0.2076, 0.486, 0.75], ["N", 0.8693, 0.2582, 0.9582], ["N", 0.7961, 0.9092, 0.5506], ["O", 0.3519, 0.0109, 0.334], ["Al", 0.2232, 0.2745, 0.3932], ["N", 0.3853, 0.1699, 0.5357], ["Al", 0.7937, 0.8016, 0.4471], ["N", 0.3862, 0.0692, 0.1241], ["N", 0.9469, 0.4747, 0.4927], ["Si", 0.184, 0.8502, 0.16], ["N", 0.0688, 0.0984, 0.8566], ["N", 0.9519, 0.9849, 0.0476], ["O", 0.0427, 0.3674, 0.6872], ["Si", 0.841, 0.5667, 0.4767], ["Al", 0.3865, 0.6888, 0.2763], ["N", 0.0388, 0.8816, 0.8043], ["N", 0.6492, 0.7215, 0.4534], ["O", 0.1695, 0.4466, 0.532], ["Si", 0.6004, 0.9464, 0.0734], ["O", 0.654, 0.384, 0.2106], ["N", 0.7415, 0.1162, 0.6126], ["Al", 0.9407, 0.5279, 0.9413], ["N", 0.7878, 0.6171, 0.606], ["N", 0.5971, 0.7812, 0.8897], ["Al", 0.6597, 0.0827, 0.8481], ["Si", 0.7139, 0.7037, 0.8681], ["Al", 0.4085, 0.4599, 0.2948], ["Si", 0.5489, 0.8567, 0.7745], ["N", 0.8291, 0.7869, 0.8587], ["Si", 0.9333, 0.3429, 0.0587], ["Si", 0.075, 0.4757, 0.426], ["N", 0.6745, 0.2365, 0.8105], ["Al", 0.4035, 0.7196, 0.8864], ["Al", 0.4509, 0.0826, 0.4197], ["O", 0.884, 0.2537, 0.7052], ["Al", 0.3718, 0.5233, 0.0743], ["O", 0.0659, 0.8319, 0.2435], ["N", 0.3068, 0.5588, 0.2194], ["Al", 0.6823, 0.0344, 0.3195], ["Al", 0.8289, 0.9065, 0.9743], ["Si", 0.1817, 0.3839, 0.663], ["N", 0.4103, 0.8524, 0.8004], ["N", 0.7206, 0.5122, 0.4116], ["Si", 0.4302, 0.3095, 0.5116], ["N", 0.1508, 0.4114, 0.1375], ["Al", 0.6317, 0.2729, 0.334], ["O", 0.7996, 0.0337, 0.8891], ["N", 0.6744, 0.656, 0.2078], ["N", 0.7176, 0.861, 0.0754], ["Si", 0.7704, 0.5106, 0.7144], ["N", 0.6686, 0.5941, 0.7821], ["Al", 0.9564, 0.3363, 0.8163], ["Si", 0.4516, 0.5017, 0.6599], ["Al", 0.9896, 0.7028, 0.2799], ["Si", 0.1667, 0.5435, 0.2003], ["Si", 0.5037, 0.1327, 0.1808], ["N", 0.4273, 0.5586, 0.7898], ["Si", 0.0336, 0.1166, 0.4653], ["N", 0.3035, 0.8074, 0.2146], ["N", 0.7391, 0.3884, 0.6254], ["N", 0.4726, 0.6237, 0.0056], ["N", 0.49, 0.5806, 0.336], ["O", 0.3511, 0.3539, 0.3924], ["O", 0.4506, 0.4115, 0.1501], ["O", 0.4834, 0.8122, 0.3222], ["N", 0.8686, 0.4718, 0.0755], ["Al", 0.4166, 0.0643, 0.9707], ["Si", 0.6268, 0.6115, 0.3469], ["N", 0.5026, 0.1911, 0.3095], ["N", 0.9886, 0.0656, 0.3354], ["Si", 0.2, 0.171, 0.8475], ["N", 0.3804, 0.3956, 0.6152], ["Al", 0.0752, 0.0066, 0.7128], ["O", 0.7105, 0.6377, 0.9976], ["O", 0.2066, 0.2133, 0.2479], ["N", 0.6315, 0.4267, 0.9885], ["N", 0.5853, 0.014, 0.1997], ["N", 0.3077, 0.0758, 0.8703], ["N", 0.5655, 0.5464, 0.5887], ["N", 0.5776, 0.9802, 0.4506], ["N", 0.9876, 0.0458, 0.5897], ["O", 0.9422, 0.2324, 0.4639], ["Si", 0.2531, 0.1411, 0.6013], ["N", 0.22, 0.2427, 0.7097], ["Si", 0.8503, 0.0319, 0.5827], ["N", 0.9726, 0.2625, 0.1786], ["Al", 0.557, 0.5408, 0.8946], ["Al", 0.7295, 0.5238, 0.1078], ["Si", 0.146, 0.7022, 0.9701], ["N", 0.2219, 0.0089, 0.6593], ["N", 0.5668, 0.3358, 0.4685], ["N", 0.7272, 0.8713, 0.3144], ["Al", 0.2692, 0.0816, 0.2242], ["N", 0.0219, 0.6588, 0.9048], ["N", 0.6007, 0.8026, 0.6507], ["O", 0.8835, 0.7427, 0.1841], ["O", 0.1638, 0.9957, 0.1699], ["N", 0.8497, 0.4581, 0.8239], ["Si", 0.9641, 0.7691, 0.8347], ["Al", 0.6518, 0.9611, 0.596], ["Al", 0.92, 0.1115, 0.9417], ["N", 0.1658, 0.1628, 0.4867], ["Si", 0.2888, 0.5385, 0.8428], ["N", 0.0849, 0.5829, 0.3174], ["Al", 0.5852, 0.7244, 0.0497], ["Al", 0.314, 0.9624, 0.7693], ["Al", 0.0145, 0.9837, 0.2051], ["N", 0.1564, 0.8393, 0.0165], ["N", 0.1034, 0.3583, 0.3547], ["N", 0.2569, 0.6723, 0.8855], ["Si", 0.644, 0.6727, 0.6092], ["Al", 0.0753, 0.9522, 0.9447], ["O", 0.8894, 0.6898, 0.408], ["N", 0.7481, 0.1723, 0.3213], ["Al", 0.9377, 0.3362, 0.577], ["N", 0.037, 0.3962, 0.9452], ["Si", 0.7556, 0.7824, 0.1969], ["Si", 0.1723, 0.3813, 0.9953], ["Si", 0.5703, 0.3588, 0.1039], ["N", 0.5638, 0.0296, 0.96], ["Al", 0.7405, 0.338, 0.9076], ["Si", 0.5927, 0.8468, 0.3921], ["O", 0.2015, 0.2497, 0.9626], ["O", 0.5021, 0.8455, 0.0975], ["Si", 0.6449, 0.4395, 0.5214], ["Si", 0.7461, 0.242, 0.6852], ["O", 0.1304, 0.6357, 0.0981], ["O", 0.551, 0.2258, 0.0818], ["N", 0.2894, 0.456, 0.9637]]}, "run_times": ["r²SCAN and HSE06 on the channel's crystal in our DFT code (8 atoms): 26 s on 16 vCPUs (Intel Xeon).", "melt, quench and vibrations of the glass with PET-MAD, 6 runs (133 atoms): 2,702 to 4,675 s each on 4 vCPUs (AMD EPYC).", "r²SCAN relaxation of the glass in our DFT code, 6 runs (133 atoms): 99 to 335 s each on 16 vCPUs (AMD EPYC, Intel Xeon).", "levels of the glass in our DFT code, once with HSE06 and twice with dielectric-dependent PBE0, 6 runs (133 atoms): 157 to 650 s each on 16 vCPUs (AMD EPYC, Intel Xeon).", "melt and quench of the insulator on the channel with PET-MAD, 10 runs (256 atoms): 1,063 to 1,541 s each on 16 vCPUs (AMD EPYC, Intel Xeon).", "r²SCAN relaxation of the stack in our DFT code, 10 runs (256 atoms): 133 to 268 s each on 16 vCPUs (Intel Xeon)."]}